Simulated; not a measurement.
{"material": "amorphous SiO₂/largely crystalline HfO₂ with an oxide layer of 50% B and 50% Sc", "family": "dipole layers between amorphous silica and largely crystalline hafnia", "design": {"dopant": "B", "codopant": "Sc", "share": 50}, "added_cations_1e14_per_cm2": {"B": 3.63, "Sc": 3.63}, "method": "Learned potentials made this structure. NEP89 quenched the two films, and PET-MAD relaxed them, and then, with every mass set to 25 u, melted the middle of the stack at 5000 K, held it at 3200 K for 4.5 ps, cooled it to 1400 K in 9 ps and then to 100 K, and relaxed it. r²SCAN at 500 eV (PAW, Γ point, dipole correction) then relaxed it for up to 12 steps, towards 0.12 eV/Å. Atoms tagged 0 stayed where the potentials put them, and those tagged 2 moved as one body. The undoped stacks' and crystalline oxides' values were calculated beforehand in the DFT code, with the same PAW files. A threshold shift is the vacuum step of a blank, which is the same stack with a layer of HfO₂, less this stack's.", "check_against_measurements": "This method missed its check: for six elements, differences between mean shifts were 0.32 V off, where 0.25 was allowed and predicting no change gives 0.44. That supports a large change's direction, and not its size. The other quantities are unchecked. No measured shift was compared for B. Measured with Sc alone, in other stacks: −0.05 V for a whole film of its oxide, with fixed charge taken out (Adachi et al., ECS Transactions 11(4), 157, 2007).", "limits": "There is no silicon channel, gate metal or fixed charge, and the layer was put at the interface by hand. The potentials have no explicit long-range electrostatics. PET-MAD's energies favour large dipoles more than r²SCAN's do, so it probably exaggerates differences between layers. The slab's free faces can set its gap. The melt's height is fixed by an assumed volume for each oxide, which the added thickness mostly repeats.", "note": "This is one small glass. Its step scatters from glass to glass by 0.6 to 1.2 V, depending on the layer, so only the mean of many is a prediction. A state's shares are as the DFT code divides it among the atoms, and another division would give other shares.", "zero_of_the_shifts": "The blank only adds HfO₂ to HfO₂, which should shift nothing, yet its vacuum step lies 0.26 ± 0.05 V from that of the stack with no layer, for an unknown cause. So the zero of these shifts is unsure by about that much, and those from the blank were mostly more negative than the measured ones. This layer's mean shift is negative from the blank and positive from the stack with no layer, so the calculation doesn't show which way it moves a threshold.", "threshold_shift_of_all_cells_V": {"mean": -0.208, "standard_error": 0.075, "cells": 126, "mean_from_the_stack_with_no_layer": 0.061}, "r2SCAN": {"vacuum_step_hafnia_less_silica_eV": -0.478, "slab_gap_eV": 4.318, "highest_filled_state_shares": {"O": 0.92, "Si": 0.0, "Hf": 0.05, "Sc": 0.03, "B": 0.0}, "lowest_empty_state_shares": {"O": 0.25, "Si": 0.01, "Hf": 0.06, "Sc": 0.67, "B": 0.01}, "threshold_shift_V": -1.13, "largest_force_left_eV_per_angstrom": 0.109, "dopants": {"B": {"effective_coordination_number": 2.95, "oxygen_bond_angstrom": 1.376, "share_of_its_oxygens_on_Si": 0.42, "share_of_its_oxygens_on_Hf": 0.42}, "Sc": {"effective_coordination_number": 4.69, "oxygen_bond_angstrom": 2.056, "share_of_its_oxygens_on_Si": 0.06, "share_of_its_oxygens_on_Hf": 0.82}}, "Si_O_Si_bridges": 45, "oxygens_on_one_Si": 6, "O_O_bonds": 0}, "structure_from_the_learned_potentials": {"cell_angstrom": [10.5, 10.5, 29.0], "elements": "O O O Si O Si O Si O O O Si Si O Si O Si O O Si O O O Si Si O O O Si Si O Si O Si O Si O Si O Si O O Si O Si O O O O Si O O O O O O O O O O Si O Si O Si O O O O O Si O Hf Hf O Hf O O O O O O Hf O Hf Hf O Hf O Hf O O O O O Hf Hf Hf O O Hf O Hf O O O O Hf Hf O O O Hf O O O Hf O O Hf O O O Hf O O O O O O Hf O Hf O O O Hf O O Hf O O Hf O Sc B O O B B O O O B O Sc O Sc Sc O O O O O", "tags": "11101001101000111110100100000011100101010110010010110101001111001000111022211212212212111122111211121212112121212212112221222121211121221212122111111111111111111111", "positions_angstrom": [[4.048, 2.647, 12.173], [4.348, 0.089, 12.637], [4.489, 0.632, 10.1], [3.048, 6.274, 8.696], [5.763, 5.766, 10.098], [3.704, 4.766, 6.23], [3.866, 1.414, 7.741], [4.457, 8.979, 12.945], [1.38, 7.272, 12.24], [5.513, 8.206, 5.616], [7.571, 6.681, 11.712], [8.765, 9.824, 6.548], [5.03, 0.634, 8.557], [2.208, 0.648, 5.792], [2.372, 7.743, 11.034], [6.015, 8.505, 12.856], [5.628, 7.167, 9.245], [6.311, 1.671, 11.703], [8.491, 1.317, 10.078], [8.962, 6.721, 6.739], [8.03, 9.42, 11.567], [8.94, 5.704, 8.019], [10.147, 10.12, 5.704], [2.734, 3.619, 12.373], [7.987, 1.631, 8.535], [7.657, 6.452, 5.769], [0.04, 3.918, 9.176], [5.44, 9.821, 7.666], [5.764, 9.775, 6.059], [8.961, 4.293, 8.816], [3.763, 8.142, 11.748], [6.99, 8.212, 11.6], [1.022, 1.292, 9.677], [3.611, 1.467, 6.14], [2.461, 5.691, 5.627], [6.983, 5.283, 11.084], [8.666, 0.412, 7.738], [9.776, 2.121, 12.851], [1.766, 6.825, 7.874], [0.948, 10.136, 9.405], [6.324, 6.992, 7.813], [8.079, 4.49, 10.169], [4.741, 1.253, 11.594], [6.371, 1.542, 8.608], [6.106, 6.777, 6.207], [9.72, 0.595, 12.325], [8.414, 3.063, 7.886], [5.112, 5.533, 5.804], [1.929, 9.098, 10.212], [1.471, 6.856, 6.265], [6.264, 8.333, 10.142], [10.001, 9.713, 9.982], [4.819, 0.511, 5.464], [2.278, 3.165, 13.934], [8.879, 8.308, 7.144], [6.465, 4.27, 12.263], [3.632, 4.993, 7.851], [3.628, 3.132, 5.818], [2.455, 6.317, 10.197], [10.324, 2.939, 11.581], [9.021, 0.028, 10.966], [1.462, 2.355, 17.974], [1.202, 9.896, 6.21], [1.726, 8.403, 5.731], [6.788, 2.762, 12.809], [1.096, 9.805, 7.815], [4.09, 7.516, 8.894], [7.354, 10.024, 5.732], [8.334, 2.738, 13.164], [2.114, 3.372, 10.874], [0.728, 2.833, 10.243], [10.402, 6.494, 5.998], [4.15, 9.422, 23.102], [9.407, 9.417, 23.114], [5.297, 0.669, 23.536], [3.195, 9.373, 19.426], [6.905, 2.442, 17.942], [0.371, 2.417, 21.718], [4.319, 7.725, 19.641], [5.623, 5.921, 21.717], [5.293, 4.172, 23.532], [6.717, 7.874, 16.177], [4.146, 5.919, 23.102], [8.153, 2.418, 21.531], [8.114, 9.15, 16.025], [1.488, 0.669, 22.0], [9.448, 0.808, 19.184], [2.859, 9.556, 15.939], [1.815, 5.943, 18.009], [8.418, 5.798, 19.292], [0.374, 9.419, 21.719], [8.148, 5.921, 21.531], [4.249, 0.634, 19.607], [1.756, 4.144, 19.865], [7.141, 9.733, 17.83], [1.483, 7.668, 21.996], [8.188, 2.445, 19.468], [5.663, 0.731, 18.151], [7.022, 7.768, 19.701], [2.857, 0.674, 23.475], [5.602, 4.228, 17.883], [0.05, 7.664, 23.53], [3.229, 5.934, 19.416], [5.293, 7.67, 23.533], [7.031, 5.8, 17.91], [9.568, 8.051, 15.031], [8.111, 0.67, 23.493], [5.799, 7.611, 17.994], [4.148, 2.419, 23.104], [9.648, 9.219, 17.566], [2.896, 5.916, 21.513], [2.662, 5.237, 12.562], [1.484, 4.167, 21.997], [2.902, 9.43, 21.515], [7.056, 4.191, 19.927], [5.628, 9.422, 21.723], [2.997, 2.415, 19.37], [4.541, 6.066, 17.811], [2.854, 4.17, 23.471], [9.405, 2.415, 23.114], [0.368, 5.916, 21.714], [1.748, 7.719, 19.866], [8.108, 7.67, 23.488], [6.738, 4.17, 22.013], [0.05, 4.166, 23.532], [9.482, 3.975, 19.106], [2.901, 2.417, 21.514], [4.246, 4.134, 19.461], [2.854, 7.671, 23.465], [1.723, 0.584, 19.85], [8.413, 9.42, 19.382], [1.822, 9.338, 17.84], [9.402, 5.915, 23.113], [6.968, 0.649, 19.897], [8.107, 4.168, 23.487], [8.157, 9.427, 21.532], [0.547, 7.578, 18.171], [0.054, 0.666, 23.535], [5.622, 0.872, 16.022], [6.743, 0.67, 22.017], [0.824, 4.02, 15.775], [5.627, 2.42, 21.724], [6.738, 7.67, 22.014], [4.44, 9.367, 17.603], [4.231, 2.391, 15.602], [1.06, 3.227, 14.663], [7.647, 0.304, 14.948], [6.113, 2.164, 14.214], [0.359, 8.478, 15.323], [1.513, 6.017, 12.804], [9.829, 5.969, 17.496], [4.301, 2.309, 17.74], [2.876, 0.912, 15.816], [6.549, 1.078, 15.047], [1.122, 7.484, 15.977], [0.634, 0.557, 18.161], [9.537, 7.597, 19.553], [10.453, 5.903, 15.424], [0.695, 4.243, 18.042], [0.095, 2.354, 14.222], [0.52, 5.579, 13.605], [3.829, 8.757, 14.398], [0.922, 9.672, 15.18], [5.1, 4.057, 16.031]]}, "structure_after_r2SCAN": {"cell_angstrom": [10.5, 10.5, 29.0], "elements": "O O O Si O Si O Si O O O Si Si O Si O Si O O Si O O O Si Si O O O Si Si O Si O Si O Si O Si O Si O O Si O Si O O O O Si O O O O O O O O O O Si O Si O Si O O O O O Si O Hf Hf O Hf O O O O O O Hf O Hf Hf O Hf O Hf O O O O O Hf Hf Hf O O Hf O Hf O O O O Hf Hf O O O Hf O O O Hf O O Hf O O O Hf O O O O O O Hf O Hf O O O Hf O O Hf O O Hf O Sc B O O B B O O O B O Sc O Sc Sc O O O O O", "tags": "11101001101000111110100100000011100101010110010010110101001111001000111022211212212212111122111211121212112121212212112221222121211121221212122111111111111111111111", "positions_angstrom": [[3.997, 2.582, 12.159], [4.46, 0.058, 12.601], [4.447, 0.594, 10.072], [3.048, 6.274, 8.696], [5.766, 5.783, 10.081], [3.704, 4.766, 6.23], [3.866, 1.414, 7.741], [4.514, 8.931, 12.851], [1.467, 7.297, 12.259], [5.513, 8.206, 5.616], [7.637, 6.687, 11.638], [8.765, 9.824, 6.548], [5.03, 0.634, 8.557], [2.208, 0.648, 5.792], [2.404, 7.757, 11.014], [6.07, 8.459, 12.811], [5.626, 7.179, 9.236], [6.284, 1.739, 11.53], [8.519, 1.328, 10.062], [8.962, 6.721, 6.739], [8.038, 9.435, 11.517], [8.94, 5.704, 8.019], [10.147, 10.12, 5.704], [2.71, 3.608, 12.264], [7.987, 1.631, 8.535], [7.657, 6.452, 5.769], [0.04, 3.918, 9.176], [5.44, 9.821, 7.666], [5.764, 9.775, 6.059], [8.961, 4.293, 8.816], [3.852, 8.147, 11.606], [7.034, 8.206, 11.544], [1.045, 1.283, 9.638], [3.611, 1.467, 6.14], [2.461, 5.691, 5.627], [6.996, 5.305, 11.044], [8.666, 0.412, 7.738], [9.787, 2.073, 12.762], [1.766, 6.825, 7.874], [0.961, 10.132, 9.394], [6.324, 6.992, 7.813], [8.076, 4.471, 10.158], [4.742, 1.237, 11.543], [6.371, 1.542, 8.608], [6.106, 6.777, 6.207], [9.772, 0.555, 12.248], [8.414, 3.063, 7.886], [5.112, 5.533, 5.804], [1.938, 9.114, 10.214], [1.471, 6.856, 6.265], [6.292, 8.35, 10.1], [10.003, 9.691, 9.919], [4.819, 0.511, 5.464], [2.16, 3.114, 13.765], [8.879, 8.308, 7.144], [6.45, 4.318, 12.214], [3.632, 4.993, 7.851], [3.628, 3.132, 5.818], [2.44, 6.324, 10.185], [10.463, 2.905, 11.571], [9.044, 0.013, 10.909], [1.288, 2.303, 17.581], [1.202, 9.896, 6.21], [1.726, 8.403, 5.731], [6.791, 2.79, 12.659], [1.096, 9.805, 7.815], [4.09, 7.516, 8.894], [7.354, 10.024, 5.732], [8.346, 2.739, 12.94], [2.195, 3.399, 10.716], [0.779, 2.828, 10.185], [10.402, 6.494, 5.998], [3.99, 9.356, 22.689], [9.247, 9.351, 22.701], [5.137, 0.603, 23.123], [3.026, 9.308, 19.031], [6.74, 2.372, 17.511], [0.211, 2.351, 21.305], [4.162, 7.663, 19.243], [5.463, 5.854, 21.304], [5.133, 4.105, 23.118], [6.57, 7.79, 15.777], [3.986, 5.852, 22.688], [7.993, 2.351, 21.118], [7.957, 9.068, 15.648], [1.328, 0.603, 21.587], [9.263, 0.746, 18.766], [2.67, 9.509, 15.604], [1.63, 5.905, 17.629], [8.225, 5.748, 18.886], [0.214, 9.352, 21.306], [7.988, 5.854, 21.118], [4.078, 0.572, 19.216], [1.595, 4.084, 19.464], [6.958, 9.65, 17.433], [1.323, 7.601, 21.583], [8.007, 2.39, 19.053], [5.491, 0.657, 17.763], [6.861, 7.682, 19.278], [2.697, 0.607, 23.062], [5.416, 4.16, 17.47], [-0.11, 7.597, 23.116], [3.062, 5.881, 19.012], [5.133, 7.603, 23.12], [6.85, 5.722, 17.493], [9.4, 7.978, 14.6], [7.951, 0.603, 23.08], [5.625, 7.533, 17.581], [3.988, 2.352, 22.691], [9.463, 9.141, 17.159], [2.736, 5.849, 21.1], [2.684, 5.215, 12.495], [1.324, 4.101, 21.584], [2.742, 9.363, 21.101], [6.872, 4.123, 19.509], [5.468, 9.356, 21.31], [2.83, 2.353, 18.961], [4.359, 6.008, 17.398], [2.694, 4.104, 23.057], [9.245, 2.348, 22.701], [0.208, 5.85, 21.301], [1.588, 7.674, 19.462], [7.948, 7.603, 23.074], [6.578, 4.103, 21.6], [-0.11, 4.1, 23.119], [9.289, 3.92, 18.697], [2.741, 2.35, 21.1], [4.069, 4.074, 19.046], [2.694, 7.605, 23.052], [1.552, 0.52, 19.439], [8.238, 9.358, 18.978], [1.625, 9.284, 17.448], [9.242, 5.849, 22.7], [6.796, 0.589, 19.481], [7.947, 4.102, 23.074], [7.997, 9.36, 21.118], [0.371, 7.53, 17.787], [-0.106, 0.6, 23.121], [5.448, 0.746, 15.637], [6.583, 0.604, 21.604], [0.706, 4.079, 15.529], [5.467, 2.353, 21.31], [6.578, 7.604, 21.601], [4.253, 9.308, 17.225], [4.07, 2.31, 15.218], [0.96, 3.208, 14.509], [7.566, 0.293, 14.66], [6.114, 2.199, 14.031], [0.196, 8.411, 14.891], [1.509, 5.973, 12.687], [9.628, 5.937, 17.104], [4.142, 2.24, 17.342], [2.694, 0.856, 15.478], [6.454, 1.04, 14.774], [0.931, 7.422, 15.588], [0.454, 0.518, 17.766], [9.372, 7.546, 19.169], [10.217, 5.893, 15.073], [0.518, 4.198, 17.682], [0.011, 2.271, 14.182], [0.418, 5.468, 13.293], [3.795, 8.636, 14.231], [0.772, 9.593, 14.727], [4.875, 4.003, 15.629]]}, "run_times": ["melt and quench of 2 cells with the learned potential PET-MAD, 64 runs (164 atoms): 2,344 to 6,112 s each on 4 vCPUs (AMD EPYC, Intel Xeon).", "r²SCAN relaxation, 128 runs (164 atoms): 100 to 1,274 s each on 16 vCPUs (AMD EPYC, Intel Xeon).", "HSE06 single point, 4 runs (164 atoms): 484 to 896 s each on 16 vCPUs (AMD EPYC, Intel Xeon)."]}